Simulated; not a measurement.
{"formula": "Rb2In3", "space_group": "I4/mmm", "property": "phonon spectrum", "method": {"name": "harmonic phonons by finite displacements in r²SCAN", "program": "The DFT code for the forces and phonopy 4.13 for the interpolation, with our own scripts for the force constants and sums", "known_error": "In our tests of r²SCAN on insulators without moments, the highest optical frequency at Γ, without any longitudinal shift, was typically 1.3% from the measured one (91 crystals) and the entropy at 298 K 1.2% (62), with nine in ten within about 6 and 4%, but one soft polar mode was 30% too low."}, "notes": ["The force constants are from frozen waves at 4 distinct wavevectors, on a superlattice that is at least 13 Å across.", "The sums over the modes are given whether or not the crystal survives to each temperature, and leave out anharmonicity and thermal expansion.", "An instability between the calculated wavevectors could be missed, as could a weak one to a uniform strain.", "The Debye temperature is that of a Debye spectrum with the same mean frequency, and can lie far from the usual one, which rests on the sound waves.", "The dispersion's lines are in the reciprocal axes of the conventional cell, and run from Γ up to the wave that doubles the primitive cell. A point with * is interpolated, which is least sure for the lowest branches, and can make a real mode imaginary. Without the LO–TO splitting, its longitudinal modes may be too low at ζ = 0, and any interpolated point is less sure.", "Wavevectors q are in the reciprocal axes of the conventional cell."], "caution": "Some of these results are doubtful; see the notes after them.", "values": {"has_imaginary_modes": false, "highest_frequency_cm-1": 201, "optical_frequencies_at_gamma_cm-1": [18, 18, 25, 41, 46, 46, 46, 46, 50, 52, 52, 56, 63, 68, 68, 75, 75, 90, 95, 95, 116, 123, 131, 137, 137, 150, 201], "frequencies_at_zone_boundary_cm-1": {"q = (1/2, 1/2, 0)": [12, 13, 27, 27, 29, 39, 44, 48, 48, 50, 56, 57, 58, 58, 64, 65, 68, 70, 79, 83, 84, 90, 90, 93, 112, 127, 138, 154, 182, 182], "q = (0, 0, 1)": [19, 25, 25, 31, 31, 31, 31, 36, 36, 38, 41, 52, 57, 58, 63, 63, 64, 64, 79, 79, 93, 93, 94, 114, 122, 131, 137, 137, 150, 201], "q = (1/2, 0, 1/2)": [21, 25, 28, 31, 33, 36, 37, 39, 42, 46, 50, 55, 55, 62, 63, 66, 68, 68, 73, 76, 91, 94, 94, 100, 119, 125, 134, 141, 181, 187]}, "dispersion_cm-1": {"(ζ, 0, 0)": {"ζ = 0": [0, 0, 0, 18, 18, 25, 41, 46, 46, 46, 46, 50, 52, 52, 56, 63, 68, 68, 75, 75, 91, 95, 95, 116, 123, 131, 137, 137, 149, 201], "ζ = 1/2*": [20, 26, 28, 30, 33, 36, 37, 39, 41, 46, 51, 55, 56, 59, 63, 65, 69, 72, 73, 77, 91, 91, 94, 101, 119, 125, 134, 141, 181, 187], "ζ = 1": [19, 25, 25, 31, 31, 31, 31, 36, 36, 38, 41, 52, 57, 58, 63, 63, 64, 64, 79, 79, 93, 93, 94, 114, 122, 131, 137, 137, 150, 201]}, "(ζ, ζ, 0)": {"ζ = 0": [0, 0, 0, 18, 18, 25, 41, 46, 46, 46, 46, 50, 52, 52, 56, 63, 68, 68, 75, 75, 91, 95, 95, 116, 123, 131, 137, 137, 149, 201], "ζ = 1/4*": [18, 23, 24, 29, 32, 32, 36, 41, 44, 47, 54, 54, 55, 61, 61, 63, 64, 71, 72, 74, 90, 92, 94, 110, 115, 125, 134, 145, 171, 193], "ζ = 1/2": [12, 13, 27, 27, 29, 39, 44, 48, 48, 50, 56, 57, 58, 58, 64, 65, 68, 70, 79, 83, 84, 90, 90, 93, 112, 127, 138, 154, 182, 182]}, "(0, 0, ζ)": {"ζ = 0": [0, 0, 0, 18, 18, 25, 41, 46, 46, 46, 46, 50, 52, 52, 56, 63, 68, 68, 75, 75, 91, 95, 95, 116, 123, 131, 137, 137, 149, 201], "ζ = 1/2*": [15, 15, 22, 23, 23, 27, 38, 38, 41, 45, 45, 51, 54, 56, 56, 62, 68, 68, 77, 77, 93, 94, 94, 114, 123, 131, 137, 137, 150, 201], "ζ = 1": [19, 25, 25, 31, 31, 31, 31, 36, 36, 38, 41, 52, 57, 58, 63, 63, 64, 64, 79, 79, 93, 93, 94, 114, 122, 131, 137, 137, 150, 201]}}, "density_of_states": {"bin_width_cm-1": 20, "percent_of_modes": [4, 21, 22, 20, 11, 5, 8, 3, 2, 4, 0]}, "mean_frequency_cm-1": 74, "mean_frequency_by_element_cm-1": {"Rb": 56, "In": 86}, "debye_temperature_of_the_mean_frequency_K": 142, "widest_gap_cm-1": 0, "zero_point_energy_meV_per_atom": 13.8, "vibrational_free_energy_meV_per_atom": {"50 K": 11, "100 K": -1, "200 K": -41, "298 K": -92, "600 K": -295, "1000 K": -624}, "vibrational_entropy_J_per_K_mol_atoms": {"50 K": 15.3, "100 K": 29.2, "200 K": 45.4, "298 K": 55.1, "600 K": 72.4, "1000 K": 85.2}, "isochoric_heat_capacity_J_per_K_mol_atoms": {"50 K": 17.3, "100 K": 22.2, "200 K": 24.2, "298 K": 24.6, "600 K": 24.9, "1000 K": 24.9}, "isochoric_specific_heat_at_298_K_J_per_g_K": 0.239, "mean_on_site_force_constant_N_per_m": {"Rb": 18, "In": 68}, "rms_displacement_along_one_axis_at_298_K_Å": {"Rb": 0.215, "In": 0.182}, "rms_displacement_along_one_axis_at_0_K_Å": {"Rb": 0.065, "In": 0.052}, "rms_displacement_by_axis_at_298_K_Å": {"Rb": {"c": 0.196, "perpendicular to c": 0.223}, "In": {"c": 0.234, "perpendicular to c": 0.15}}}, "structure": {"cell": {"a": 6.914, "c": 15.941}, "sites": [["Rb", "4d", 0, 0.5, 0.25], ["Rb", "4e", 0, 0, 0.3905], ["In", "4e", 0, 0, 0.1468], ["In", "8i", 0.2956, 0, 0]], "relaxed_in": "r²SCAN", "starting_structure": "a calculated one from the Materials Project"}, "ground_state": {"method": "r²SCAN", "program": "dft", "energy_above_hull_meV_per_atom": 0, "magnetic_order": "none"}, "notes_on_the_results": {"notes": ["No Born charges could be had, so the LO–TO splitting is left out near Γ, and the top of each band of modes may be too low. So may the highest frequency, and any gap between the bands may be too wide or not be real.", "The zone's boundary is listed only where a wave doubles the cell. The softest mode there has 100% of its kinetic energy on In, and moves the atoms mostly along c. In moves furthest.", "The spectrum has no gap wider than 6 cm⁻¹.", "The remaining notes are on the crystal's structure and ground state.", "In r²SCAN, a gap as narrow as this crystal's is often half the real one, or less."]}, "run_times": {"this_property": ["r²SCAN single point (10 atoms, 6×6×6 k-mesh): 16 s on 4 vCPUs (AMD EPYC).", "r²SCAN single point, 27 runs: from 15 s (10 atoms, 6×6×6 k-mesh) to 54 s (20 atoms, 108 k-points) on 16 vCPUs (AMD EPYC), summing to 17 min.", "phonopy, phonon spectrum and thermal properties from given force constants (10 atoms): 2 s on 4 vCPUs (AMD EPYC).", "phonopy, phonon density of states from given force constants (10 atoms): 1 s on 4 vCPUs (AMD EPYC).", "phonopy, phonon dispersion from given force constants (10 atoms): 2 s on 4 vCPUs (AMD EPYC).", "Together these used 4.5 vCPU-hours."]}}